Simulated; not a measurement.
{"formula": "PrAlGe", "space_group": "I4_1md", "property": "surface energy and work function", "of": {"face": "(1 1 2)", "terminations": ["Al, with Pr at 0.47 Å beneath it as cut", "Ge, with Pr at 0.46 Å beneath it as cut"]}, "method": {"name": "r²SCAN on a slab", "program": "our DFT code", "known_error": "In our r²SCAN tests, work functions were 0.2 eV too low on average and up to 0.7 (37 faces of 16 crystals), and five elements' mean surface energies within 21% of measurement; compounds' are untested."}, "notes": ["The surface stress is rough: in our test on one face of a metal, it went from 0.8 to 1.9 N/m with the mesh and the thickness.", "The cut breaks 12.4 Pr–Al (3.25 to 3.28 Å), 12.4 Pr–Ge (3.27 Å) and 4.1 Al–Ge (2.48 Å) bonds per nm², for the two new faces together.", "The slab's two sides differ, so its energy and stress are their means, and any pair of numbers is in the order of the terminations.", "The slab is bare and stoichiometric. A learned potential (PET-OMat) chose its cut and starting positions, from which r²SCAN relaxed it, with its middle held. A reconstruction may have been missed, and no other thickness was tried.", "The remaining notes are on the crystal's structure and ground state.", "Pr is calculated as trivalent, with its 4f electrons held in the core, so their moment and levels are left out. Its PAW file is pslibrary's, regenerated with an added f projector that was set by agreement with VASP."], "structure": {"cell": {"a": 4.301, "c": 14.702}, "sites": [["Pr", "4a", 0, 0, 0], ["Al", "4a", 0, 0, 0.416], ["Ge", "4a", 0, 0, 0.5825]], "relaxed_in": "r²SCAN", "starting_structure": "a measured one from the Crystallography Open Database", "slab": {"atoms": 30, "thickness_A": 14.1, "surface_cell": {"a": 6.08, "b": 7.96, "gamma": 90.0}}}, "values": {"mean_surface_energy_J_per_m2": 0.98, "work_function_eV": [3.91, 3.94], "mean_tensile_surface_stress_averaged_over_directions_N_per_m": 1.0, "outer_atoms_move_out_from_slab_middle_A": [{"Al": 0.04}, {"Ge": 0.0}]}, "ground_state": {"method": "r²SCAN", "program": "our DFT code", "energy_above_hull_meV_per_atom": 0, "magnetic_order_without_4f_moments": "none"}, "run_times": {"this_property": ["The learned potential PET-OMat, first guess at the structure, which DFT may not use (6 atoms): 8 s on 4 vCPUs (AMD EPYC).", "The learned potential PET-OMat, screening and relaxations of candidate slabs, 3 runs (at most 112 atoms): from 30 s (1 face) to 2.8 min (12 faces) on 16 vCPUs (AMD EPYC), summing to 4.1 min.", "Our DFT code, r²SCAN relaxation in a fixed cell, 5 runs (cell with vacuum): from 17 s (12 atoms, 81 k-points, 5 steps) to 59 s (24 atoms, 45 k-points, 5 steps) on 16 vCPUs (AMD EPYC), summing to 3.6 min.", "Our DFT code, r²SCAN single point, 6 runs: from 15 s (12 atoms, 169 k-points, cell with vacuum) to 67 s (24 atoms, 91 k-points, cell with vacuum) on 16 vCPUs (AMD EPYC), summing to 4.3 min.", "Our DFT code, r²SCAN single point, 3 runs (6 atoms): from 47 s (1,521 k-points) to 2.0 min (1,512 k-points) on 4 vCPUs, summing to 4.3 min.", "Together these used 3.5 vCPU-hours.", "These runs were for 5 cuts of its faces together."]}}